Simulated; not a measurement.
{"formula": "Fr2ReCl6", "space_group": "Fm-3m", "property": "refractive index and optical absorption", "method": {"name": "r²SCAN+rVV10 by independent particles, moved to HSE06's gap, without excitons, local fields, phonons or spin–orbit coupling", "program": "dft", "known_error": "We have no test on magnets, and in our tests on 54 other crystals with direct gaps over 1.2 eV, it missed the refractive index measured below the gap by 3% on average."}, "notes": ["In a magnet one shift for all transitions is crude, and those within an ion's own shell, which colour many such crystals, are missing. Its magnetic order, with its orbitals, has less symmetry than the given structure, and so adds to any difference between polarisations. Domains, or warmth, would average that part out. If p, d or f levels of Re form a band edge, spin–orbit coupling mixes them, which can brighten a weak or forbidden transition, though not one that parity forbids.", "Spin–orbit coupling, which is left out, may change the gap and this spectrum.", "The onsets share the error of HSE06's gap. In our one test on a magnet of a 4d or 5d metal HSE06's gap was about 2 eV wider than the measured one, and in 44 magnetic insulators of 3d metals it missed by 0.7 eV on average.", "The remaining notes are on the crystal's structure and ground state.", "Nearly all the compounds of Fr from which the hull is built are copies of like elements' compounds, so a missing competing phase is likelier than usual.", "Without a U, the gap in r²SCAN+rVV10 of a compound with moments on an open d shell can be several times too narrow.", "With spin–orbit coupling a gap in r²SCAN+rVV10 is usually too narrow, so it needn't be nearer the real one than the gap without.", "The magnetic orders were compared without spin–orbit coupling, which is strong on Re, and can change which is lowest.", "r²SCAN+rVV10 can choose the wrong magnetic order, or give one to a crystal that really has none."], "caution": "Some of these results are doubtful; see the notes after them.", "structure": {"cell": {"a": 10.328}, "sites": [["Fr", "8c", 0.25, 0.25, 0.25], ["Re", "4a", 0, 0, 0], ["Cl", "24e", 0.2295, 0, 0]], "relaxed_in": "r²SCAN+rVV10", "starting_structure": "a guess, made by putting other elements into another crystal's structure, with its cell estimated from like compounds, by learned potentials and a fit to DFT's volumes"}, "values": {"refractive_index_at_long_wavelengths": 1.84, "electronic_permittivity": 3.39, "refractive_index_at_589_nm": 1.89, "abbe_number": 24, "onset_of_direct_absorption_at_1_per_μm_eV": 3.23, "onset_above_band_gap_eV": 0.21, "onset_of_direct_absorption_at_10_per_μm_eV": 3.33, "direct_absorption_at_589_nm_per_μm": 0, "efficiency_of_an_ideal_solar_cell_0.5_μm_thick_by_direct_absorption_percent": 1.4}, "ground_state": {"method": "r²SCAN+rVV10", "program": "dft", "energy_above_hull_meV_per_atom": 0, "magnetic_order": "antiferromagnetic"}, "notes_on_the_results": {"notes": ["Every transition is moved up by 1.09 eV, which makes the least direct gap 3.09 eV, as in HSE06. The band gap in HSE06 is 3.02 eV, and without phonons nothing is absorbed between the two.", "The transition across r²SCAN+rVV10's least direct gap is forbidden or nearly so: its Kane energy 2|p|²/m is under 0.01 eV. The first transition at that point whose mean Kane energy is 1 eV or more lies 1.99 eV higher.", "The polarisations' onsets lie close together: their spread, from where one reaches 1 per μm to where all do, is 0.02 eV.", "Up to 10 eV, the mean ε₂, smoothed by 0.1 eV, has 5 peaks, of which the lowest in energy and the most prominent are 0.54 at 3.3 eV, 4.3 at 5.3 eV, 2.3 at 7.0 eV and 3.7 at 7.9 eV.", "Sunlight (AM1.5G) offers 1.8 mA/cm² above the band gap of 3.02 eV, of which a film 500 nm thick on a mirror, with no reflection at its front, absorbs 0.6 by direct transitions. With only the radiative loss of a perfect absorber with that gap, a film's efficiency would be 1.4%.", "The order of its spins splits polarisations that the given structure makes alike, so the spread of the onsets is unsure, and the birefringence may owe something to that order."]}, "run_times": {"this_property": ["HSE06 single point with band energies (18 atoms, 8 k-points, bands at 4 k-points, spin-polarised): 25 s on 32 vCPUs (Intel Xeon).", "r²SCAN+rVV10 single point with independent-particle optics, 2 runs (18 atoms, 108 k-points, spin-polarised): 42 s (1 k-point for the optics, 45 empty bands) and 9.6 min (106 empty bands, k·p interpolation between the k-points) on 16 vCPUs (Intel Xeon).", "Together these used 3.0 vCPU-hours."]}}